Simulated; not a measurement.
{"formula": "BaC2", "space_group": "C2/c", "property": "lattice thermal conductivity", "of": {"temperature_K": 300}, "method": {"name": "the phonons' Boltzmann equation with three-phonon, four-phonon and isotope scattering, and wave-like tunnelling between branches, on forces from r²SCAN", "program": "The DFT code, phono3py 4.13 and FourPhonon 1.3, with our own scripts for the force constants", "known_error": "In our tests near 300 K, some in PBEsol, crystals that were too anharmonic for this method or had imaginary modes came out at 0.3 to 4 times the measured value."}, "notes": ["Wavevectors q are in the reciprocal axes of the conventional cell.", "The remaining notes are on the crystal's structure and ground state.", "The gap in r²SCAN is typically 20 to 30% too narrow, by our tests."], "caution": "Some of these results are doubtful; see the notes after them.", "structure": {"cell": {"a": 7.572, "b": 4.78, "c": 8.185, "beta": 108.81}, "sites": [["Ba", "4e", 0, 0.1864, 0.25], ["C", "8f", 0.2323, 0.3495, 0.9472]], "relaxed_in": "r²SCAN", "starting_structure": "a calculated one from the Materials Project"}, "values": {"conductivity_W_per_m_K": null}, "ground_state": {"method": "r²SCAN", "program": "dft", "energy_above_hull_meV_per_atom": 44, "magnetic_order": "none"}, "notes_on_the_results": {"notes": ["The conductivity isn't settled, since the calculation gives its phonons a mean width of 96.7% of their frequencies, counting none as over 100%, which is too wide for the method, whose limit is 8%. That width may be the method's error, since the crystal has stiff bonds, with phonons up to 1895 cm⁻¹, and where such bonds swing, as in a molecular ion, this method can overstate four-phonon scattering. Without four-phonon scattering, whose calculated rates are unsure once they are so high, the mean width would be 6.0%. The fitted force constants give no imaginary phonon.", "The solution itself came to 0.86 W/(m K), as a mean over directions. That and the figures below may be far off, and count as no values. In our tests, crystals that were too anharmonic mostly came out at 0.4 to 0.9 times their measured conductivities, but CuI at 4 times. The force constants were fitted to the forces in 244 randomly displaced supercells, with Born charges found by perturbation theory with r²SCAN.", "By direction, the solution came to 0.10 W/(m K) along a, 1.41 along b and 0.98 along c, and its principal values are 0.10, 1.07 and 1.41. The lowest lies 2° from a.", "The heat capacity is 1.49 MJ/(m³ K). In displacements as large as classical thermal motion's, the cubic forces are 22% of the harmonic ones. The strongest bonds set that figure, which says little of a loosely held atom. Over all the modes, most of which carry little heat, the phonons' widths are on average 96.7% of their frequencies, and would be 6.0% without four-phonon scattering. Four-phonon collisions make 92% of the scattering of those that carry the heat.", "Half of the heat is carried by phonons below 71 cm⁻¹, and nine tenths below 296, in a spectrum that reaches 1895 and whose widest gap runs from 320 to 1893. Half is carried by free paths of over 0.09 nm, in modes that hold 4.1% of the heat capacity. Half is carried by phonons that are faster than 1.8 km/s, and half by those that live longer than 0.05 ps. These medians follow whichever modes still carry the heat, so more scattering can raise them. Those figures are of the mean over directions. In the worst one, half of the heat is carried by modes that hold 2.5% of the heat capacity, and the carriers' velocities have a median component that way of 1.3 km/s, and their lifetimes a median of 0.05 ps. In the best, those are 2.6%, 1.4 km/s and 0.04 ps.", "By frequency, in steps of 50 cm⁻¹ from zero, the shares of the heat are 34, 29, 5, 1, 3, 19 and 8%. By branch, counted from the lowest at each wavevector, the first 6 carry 12, 17, 15, 8, 10 and 6%, and the other 12 together 31%.", "These are the 8 modes with the largest shares of the heat on this mesh of 2,106 wavevectors, each with its number of equivalent wavevectors, its frequency, speed and lifetime, and their joint share: branch 3 at q = (0, 0, 1/9), ×2, 19 cm⁻¹, 4.0 km/s, 0.49 ps, 2.1%; branch 3 at q = (1/9, 0, −1/9), ×2, 21 cm⁻¹, 3.6 km/s, 0.27 ps, 1.0%; branch 1 at q = (1/9, 1/13, 0), ×4, 13 cm⁻¹, 2.5 km/s, 0.31 ps, 1.0%; branch 3 at q = (1/9, 0, 0), ×2, 21 cm⁻¹, 4.0 km/s, 0.19 ps, 0.9%; branch 2 at q = (0, 0, 1/9), ×2, 14 cm⁻¹, 2.9 km/s, 0.35 ps, 0.8%; branch 16 at q = (1/9, 0, −1/9), ×2, 309 cm⁻¹, 3.3 km/s, 0.43 ps, 0.7%; branch 2 at q = (1/9, 0, −1/9), ×2, 11 cm⁻¹, 2.2 km/s, 0.47 ps, 0.7%; branch 2 at q = (2/9, 1/13, −1/9), ×4, 21 cm⁻¹, 2.5 km/s, 0.24 ps, 0.6%. The modes nearest Γ also stand for the longer waves that the mesh misses, so their shares, and those of the lowest frequencies, depend on the mesh. The four-phonon rates are sampled at random, so the lifetime and share of a mode that is scattered mostly that way can be far off.", "It would be 149% higher without four-phonon scattering, the same with one isotope of each element, and the same by relaxation times, which treat every collision as resisting the flow. Tunnelling between modes gives 98% of it, or 0.84 W/(m K), which is left out of the shares of the heat above. In grains of 100 nm, whose walls scatter every phonon, it is 0.86 W/(m K), or 100% as much. Of the heat in those grains, tunnelling aside, half is carried below 72 cm⁻¹ and nine tenths below 296, and the lowest three branches carry 45%. With the bulk crystal's tunnelling, the conductivity within such a grain is 0.10 W/(m K) along a, 1.41 along b and 0.98 along c. Tunnelling isn't calculated again for the mean values without four-phonon scattering, with one isotope of each element and in grains, but is held at 0.84 W/(m K).", "By the fitted force constants, the lowest optical mode at Γ is 48 cm⁻¹, moving the atoms mostly along a, with 91% of its kinetic energy on Ba; and the lowest mode of the waves that double the cell, at q = (0, 0, 1/2), is 32 cm⁻¹, moving the atoms mostly along a, with 88% of its kinetic energy on Ba and 12% on C. Under 40 cm⁻¹ the fit can be off by tens of cm⁻¹, and can hide a weak instability.", "At 300 K its phonons are strongly damped. Heat then also shifts their frequencies, which is left out, and can change the value by a third or more. The widths and the four-phonon share may be too high, and the conductivity too low, since the crystal has stiff bonds, with phonons up to 1895 cm⁻¹, and where such bonds swing, as in a molecular ion, this method can overstate four-phonon scattering.", "A separate calculation of its harmonic spectrum, by frozen waves, found no imaginary mode at its own wavevectors."]}, "run_times": {"this_property": ["Drawing of randomly displaced supercells: 2 s on 4 vCPUs (AMD EPYC).", "r²SCAN single point, 240 runs: from 8 s (18 atoms, 16 k-points) to 28 s (24 atoms, 16 k-points) on 4 vCPUs (AMD EPYC), summing to 60 min.", "r²SCAN single point, 8 runs (30 atoms): from 7 s to 13 s (both of those: 16 k-points) on 16 vCPUs (AMD EPYC), summing to 80 s.", "r²SCAN DFPT permittivity and Born charges with their ground state (6 atoms, 108 k-points, further k-points of its own for the field's response): 9 s on 16 vCPUs (AMD EPYC).", "phono3py and FourPhonon, phonon Boltzmann transport with three-phonon scattering and randomly sampled four-phonon processes, after a fit of force constants to given forces (6 atoms, 2,106 three-phonon q-points): 6.2 min on 16 vCPUs (AMD EPYC).", "Together these used 6.1 vCPU-hours."]}}